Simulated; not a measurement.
{"formula": "NbMnSi", "space_group": "P4/nmm", "property": "Bader charges", "method": {"name": "r²SCAN, with Bader's analysis of the density", "program": "our DFT code", "known_error": "In our tests on over 100 crystals, our DFT code's and VASP's mean charges of an element differed by 0.01 e in the median, and by about 0.3 e at most, in perchlorates, where our DFT code's match a calculation with all the electrons."}, "notes": ["A Bader charge is not an oxidation state: in a salt it's usually smaller, and in an alloy it also counts how the atoms share the space.", "Our own script averages the atoms' charges, and gives any maximum of the density on a bond between two like atoms of a non-metal or metalloid to those atoms.", "Electrons between the atoms, as in an electride, count as an atom's unless the density has a maximum there.", "The remaining notes are on the crystal's structure and ground state.", "r²SCAN can give a metal moments that are too large, or that the real one lacks, and can choose the wrong order."], "caution": "The crystal's structure or ground state is in some doubt; see the notes after the results.", "structure": {"origin_choice": 2, "cell": {"a": 3.569, "c": 6.68}, "sites": [["Nb", "2c", 0.25, 0.25, 0.3554], ["Mn", "2a", 0.75, 0.25, 0], ["Si", "2c", 0.25, 0.25, 0.757]], "relaxed_in": "r²SCAN", "starting_structure": "a calculated one from the Alexandria database"}, "values": {"mean_charges_e": {"Nb": 0.97, "Mn": 0.15, "Si": -1.12}, "mean_basin_volumes_Å3": {"Nb": 14.9, "Mn": 11.2, "Si": 16.4}}, "ground_state": {"method": "r²SCAN", "program": "our DFT code", "energy_above_hull_meV_per_atom": 43, "magnetic_order": "ferromagnetic"}, "notes_on_the_results": {"notes": ["The remaining notes are on the crystal's structure and ground state.", "The crystal lies 43 meV per atom above another structure of this formula, one built by analogy with a form of NbFeSi, in space group Pnma.", "Another structure of this formula, a measured one (COD 1008919) in space group P-62m, lies 32 meV per atom below the crystal."]}, "run_times": {"this_property": ["Our DFT code, r²SCAN single point with Bader charges (6 atoms, 1,024 k-points, spin-polarised): 74 s on 4 vCPUs (Intel Xeon)."]}}